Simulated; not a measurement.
{"formula": "LiPbYCl6", "space_group": "P-31c", "property": "band gap", "method": {"name": "HSE06, without phonons or spin–orbit coupling, but for the values that name the coupling", "program": "dft", "known_error": "In our tests on ten halides of Tl or Pb, HSE06 without spin–orbit coupling missed the measured gap by 0.3 eV on average, either way."}, "notes": ["The change that spin–orbit coupling makes to the gap is from HSE06 made self-consistent with it.", "In our tests on five halides of Tl or Pb, HSE06's gap with the coupling was 0.4 to 1.0 eV narrower than the measured one."], "structure": {"cell": {"a": 6.656, "c": 12.399}, "sites": [["Li", "2c", "1/3", "2/3", 0.25], ["Pb", "2b", 0, 0, 0], ["Y", "2d", "2/3", "1/3", 0.25], ["Cl", "12i", 0.0091, 0.3633, 0.1313]], "relaxed_in": "r²SCAN+rVV10", "starting_structure": "a calculated one from the Alexandria database"}, "values": {"band_gap_eV": 4.95, "gap_type": "indirect", "valence_top_at": "Γ", "conduction_bottom_at": "M", "least_direct_gap_eV": 5.14, "least_direct_gap_at": "Γ", "band_gap_with_spin_orbit_eV": 4.14, "least_direct_gap_with_spin_orbit_eV": 4.19}, "ground_state": {"method": "r²SCAN+rVV10", "program": "dft", "energy_above_hull_meV_per_atom": 24, "band_gap_eV": 4.31, "band_gap_with_spin_orbit_eV": 3.55, "magnetic_order": "none"}, "run_times": {"this_property": ["HSE06 single point with band energies, 2 runs (18 atoms, 12 k-points): 25 s (bands at 5 k-points) and 25 s (bands at 1 k-point) on 16 vCPUs (Intel Xeon).", "HSE06+SOC single point with band energies (18 atoms, 12 k-points, bands at 1 k-point): 58 s on 32 vCPUs (Intel Xeon).", "Together these used 44 vCPU-minutes."]}}